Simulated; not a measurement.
{"formula": "Ti2FeAl", "space_group": "P4/mmm", "property": "optical response and colour of a metal", "method": {"name": "r²SCAN", "program": "dft", "known_error": "In our tests on 21 metals, its reflectance near 633 nm missed the measured one by 4 percentage points in the median, but by 19 to 28 in copper, TiN and AuAl₂, and in an earlier test by 38 in VN."}, "notes": ["The spectrum is that of independent particles, without local fields or spin–orbit coupling. The free electrons' damping isn't calculated, but taken as 0.1 eV. The transitions between bands are smeared by 0.1 eV, and their lifetimes, which would smooth peaks and dips, are left out.", "A reflectance is a flat surface's at normal incidence, and the colour is that of its mirror reflection in daylight. They and ε are means over polarisations. The film is free-standing and has that mean ε, and the sunlight is AM1.5G. The sphere is far smaller than the wavelength, and a value for a range is a mean over photon energy. The dip is the lowest clear local minimum from 390 to 750 nm, and its place is only rough.", "These are the figures of the magnetic order that is given, and can change much with that order. The plasma energy and colour can be far off if the moments are false.", "The lowest plasmon is taken as the first energy at which ε₁ rises through zero with an ε₂ under 2, or under 5 if that zero is sharp. The strongest peak of energy loss can lie far higher. Over 8 eV ε₁ often grazes zero, so the plasmon can be many eV wide, and another zero could have counted. Its energy hasn't been tested against measurement.", "The remaining notes are on the crystal's structure and ground state.", "r²SCAN puts the magnetic metals Cr, Fe and Co too low in energy beside many of their compounds, so one that has been made can seem unstable, most of all where that element is among its competing phases.", "r²SCAN can give a metal moments that are too large, or that the real one lacks, and can choose the wrong order."], "caution": "The crystal's structure or ground state is in some doubt; see the notes after the results.", "structure": {"cell": {"a": 3.118, "c": 6.108}, "sites": [["Ti", "2g", 0, 0, 0.2264], ["Fe", "1c", 0.5, 0.5, 0], ["Al", "1d", 0.5, 0.5, 0.5]], "relaxed_in": "r²SCAN", "starting_structure": "a calculated one from the Alexandria database"}, "values": {"unscreened_plasma_energy_of_free_electrons_eV": 3.47, "least_unscreened_plasma_energy_over_polarisations_eV": 2.64, "polarisation_of_plasmon_and_onset": "across c", "lowest_plasmon_eV": 16.57, "interband_onset_eV": null, "reflectance_percent": {"450 nm": 55, "550 nm": 54, "633 nm": 52, "650 nm": 52}, "permittivity_at_633_nm": {"ε1": 8.1, "ε2": 23}, "dip_in_reflectance": {"wavelength_nm": 700, "reflectance_percent": 51}, "interband_ε2": {"0.5 eV": 41, "0.75 eV": 38, "1 eV": 34, "1.25 eV": 27, "1.5 eV": 23, "2 eV": 23, "3 eV": 18, "5 eV": 7.0}, "colour_CIELAB": {"L*": 78, "a*": -2, "b*": -1, "C*": 2}, "sunlight_absorbed_by_an_opaque_piece_percent": 44, "daylight_through_a_10_nm_film_percent": 18, "width_of_hyperbolic_range_eV": 0.0, "absorption_of_a_small_sphere_in_water_um2_per_um3": {"400 to 700 nm": 11, "700 to 1350 nm": 4.9}, "mean_interband_ε2_from_800_to_2500_nm": 32}, "ground_state": {"method": "r²SCAN", "program": "dft", "energy_above_hull_meV_per_atom": 21, "magnetic_order": "ferrimagnetic", "kind_of_order_is_decided_in_this_method": false}, "notes_on_the_results": {"notes": ["The free electrons' plasma energy is 3.47 eV (3.8 across c and 2.6 along c). The plasmon is given for light polarised across c, where the crystal conducts best. That polarisation's ε₁ first rises through zero at 0.74 eV, but with an ε₂ of 41 that is too damped to count as a plasmon. The lowest zero that is sharp, or has little loss, is the plasmon at 16.57 eV.", "Up to 8 eV, the mean ε₂ of the transitions between bands has a local peak of 8.0 at 6.6 eV. For light polarised across c, the ε₂ of the transitions between bands is already over 1 at 0.3 eV, the lowest energy that is looked at, so no onset is given. A clear window, in which it stays under 1 just above the plasmon, is looked for only where the plasmon lies under 5 eV.", "At 633 nm, depending on the polarisation, it reflects 50% across c and 56% along c, a contrast of 6 points.", "The absorption of a small sphere of it in water has no strong, clear peak between 0.5 and 5 eV, but rises to 77 μm² per μm³ by 5 eV. The sphere's plasmon needs ε₁ near −3.5 and a small ε₂.", "From 2.56 eV to 3.09 eV, ε₁ is negative for one polarisation and positive for another, and that is the widest of several such stretches. But to count as hyperbolic it has to be larger in size than ε₂ in both, and no such range is 0.05 eV wide. Within that stretch it comes nearest at 2.88 eV, where ε is −2.2 + 19i across c and 2.1 + 18i along c.", "The remaining notes are on the crystal's structure and ground state.", "The magnetic order is undecided, since the lowest states are too close to rank with confidence."]}, "run_times": {"this_property": ["r²SCAN single point with independent-particle optics (4 atoms, 3,600 k-points, 1,800-point k-mesh for the optics, 58 bands, k·p interpolation between the k-points, spin-polarised): 57 s on 4 vCPUs (AMD EPYC)."]}}